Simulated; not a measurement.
{"formula": "MgCd4Se5", "space_group": "R3m", "property": "Pockels effect", "method": {"name": "r²SCAN perturbation theory for χ⁽²⁾, the Raman tensors and the Born charges, and r²SCAN+rVV10 finite displacements for the vibrations at Γ, in a clamped cell at 0 K and at low optical frequency", "program": "The DFT code, with our own scripts for combining those by Veithen, Gonze and Ghosez's formula", "known_error": "In our tests on three crystals whose gaps in r²SCAN are under 1.5 eV, CdSe's r was 0.9 times the measured one, GaAs's 1.4 times, and CuCl's had the wrong sign."}, "notes": ["r is in Voigt's notation, with x along a and z along c. Symmetry gives the entries that aren't listed, and all change sign in the inverted crystal.", "Each largest value is over all polarisations of the light and directions of the field. The field's sense, which isn't given, is the one that makes r positive, and its parts' signs follow that.", "A field E changes the refractive index n by −n³rE/2.", "The remaining notes are on the crystal's structure and ground state.", "The gap in r²SCAN+rVV10 is typically 20 to 30% too narrow, by our tests."], "values": {"largest_r_pm_per_V": 4.03, "largest_n3r_pm_per_V": 58.8, "largest_n3r_over_the_permittivity_along_the_field_pm_per_V": 6.47, "of_the_largest_r": {"light_polarised": "at θ = 71° from z and φ = −30° from x", "field": "at θ = 70° from z and φ = −30° from x", "electrons_part_pm_per_V": 3.19, "ions_part_pm_per_V": 0.84, "clamped_permittivity_along_the_field": 9.09, "vibrations_that_give_most": [{"frequency_cm-1": 170, "part_pm_per_V": 0.55, "kinetic_energy": "60% on Se and 40% on Cd"}, {"frequency_cm-1": 42, "part_pm_per_V": 0.21, "kinetic_energy": "66% on Se, 18% on Mg and 16% on Cd"}]}, "r_pm_per_V": {"r33": 3.3, "r22": -2.91, "r13": -1.95, "r51": -1.91}, "electrons_parts_pm_per_V": {"r33": 2.96, "r22": -2.35, "r13": -1.48, "r51": -1.5}, "ions_parts_pm_per_V": {"r33": 0.34, "r22": -0.56, "r13": -0.48, "r51": -0.4}, "refractive_indices_for_light_polarised": {"across c": 2.447, "along c": 2.424}}, "structure": {"cell": {"a": 4.292, "c": 52.504}, "sites": [["Mg", "3a", 0, 0, 0], ["Cd", "3a", 0, 0, 0.1998], ["Cd", "3a", 0, 0, 0.3982], ["Cd", "3a", 0, 0, 0.6005], ["Cd", "3a", 0, 0, 0.7991], ["Se", "3a", 0, 0, 0.1495], ["Se", "3a", 0, 0, 0.3478], ["Se", "3a", 0, 0, 0.5503], ["Se", "3a", 0, 0, 0.7488], ["Se", "3a", 0, 0, 0.9512]], "relaxed_in": "r²SCAN+rVV10", "starting_structure": "a calculated one from the Alexandria database"}, "ground_state": {"method": "r²SCAN+rVV10", "program": "dft", "energy_above_hull_meV_per_atom": 7, "magnetic_order": "none"}, "notes_on_the_results": {"notes": ["The electrons' response keeps r²SCAN's own gap, which is about 1.3 eV on its k-mesh, though a mesh can miss the band edges. The cell is clamped, as above its acoustic resonances, so the part that a piezoelectric strain adds is left out.", "The product n³r is largest for about the same light and field as r.", "The ratio of n³r to the clamped permittivity along the field is largest for about the same light and field as r."]}, "run_times": {"this_property": ["r²SCAN DFPT Raman tensors and χ⁽²⁾ with their ground state (10 atoms, 49 k-points, 392-point k-mesh for the density and further k-points of its own for the field's response): 10 min on 16 vCPUs (AMD EPYC).", "r²SCAN+rVV10 finite-difference Γ-point phonons with their ground state (10 atoms, 100 k-points): 87 s on 16 vCPUs (AMD EPYC).", "r²SCAN DFPT permittivity and Born charges with their ground state (10 atoms, 100 k-points, 675-point k-mesh for the density and further k-points of its own for the field's response): 94 s on 16 vCPUs (AMD EPYC).", "Together these used 3.6 vCPU-hours."]}}